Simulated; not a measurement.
{"formula": "C13H13FO4S", "space_group": "P-1", "property": "relaxed structure and formation energy", "method": {"name": "r²SCAN+rVV10", "program": "dft", "known_error": "On molecular and organic crystals with hydrogen in our tests, none with a Hubbard U, it put 14 formation energies 0.1 eV per atom below their measured enthalpies, and made volumes 5% too small, on average. Its competing phases and elements may have used any of our builds. Put on one zero, their energies agreed within 0.13 meV per atom in nine of ten, but about one magnetic run in fifty ended in another state."}, "notes": ["The hull is built from a list of measured and predicted phases of these elements, in the same method. Most of those were relaxed by a learned potential and then loosely by DFT, which in a few left the potential's cell as it was.", "The formation energy leaves out zero-point energy, which matters with so much hydrogen.", "The cohesive energy is relative to free atoms, and not to free molecules.", "An organic compound can lie far above the hull and still keep, since its bonds change only over high barriers.", "The groups are judged by their atoms' distances, and leave out bonds to metals.", "A label such as C1 counts that element's sites, in the structure's order.", "The formation energy is relative to graphite, H₂ molecules, O₂ molecules, orthorhombic S₈ and F₂ molecules.", "Our list of phases has no other structure of this formula, so none was compared.", "In a crystal of molecules, the gap in r²SCAN+rVV10 was typically 35 to 45% narrower than by G₀W₀ in our tests."], "structure": {"cell": {"a": 7.678, "b": 8.893, "c": 10.402, "alpha": 73.21, "beta": 78.62, "gamma": 66.27}, "sites": [["C", "2i", -0.003, 0.3764, 0.2874], ["C", "2i", 0.0223, 0.2315, 0.9551], ["C", "2i", 0.0242, 0.2113, 0.5221], ["C", "2i", 0.0545, 0.7315, 0.6009], ["C", "2i", 0.1359, 0.4321, 0.3035], ["C", "2i", 0.1619, 0.2671, 0.5381], ["C", "2i", 0.2126, 0.377, 0.4278], ["C", "2i", 0.2307, 0.5419, 0.2202], ["C", "2i", 0.3528, 0.546, 0.297], ["C", "2i", 0.3984, 0.8237, 0.2233], ["C", "2i", 0.4124, 0.874, 0.7603], ["C", "2i", 0.4668, 0.0746, 0.1764], ["C", "2i", 0.4887, 0.6333, 0.2669], ["H", "2i", 0.0247, 0.8738, 0.3959], ["H", "2i", 0.0467, 0.1608, 0.0589], ["H", "2i", 0.0508, 0.1451, 0.891], ["H", "2i", 0.0678, 0.5866, 0.8061], ["H", "2i", 0.1091, 0.3095, 0.9204], ["H", "2i", 0.2255, 0.2273, 0.6321], ["H", "2i", 0.2602, 0.9359, 0.788], ["H", "2i", 0.3151, 0.1314, 0.2068], ["H", "2i", 0.4377, 0.9048, 0.6506], ["H", "2i", 0.4082, 0.4076, 0.8178], ["H", "2i", 0.4884, 0.1062, 0.0663], ["H", "2i", 0.4306, 0.4024, 0.6467], ["H", "2i", 0.4478, 0.7381, 0.795], ["O", "2i", 0.2373, 0.9038, 0.1909], ["O", "2i", 0.2521, 0.4987, 0.9785], ["O", "2i", 0.3436, 0.4476, 0.4237], ["O", "2i", 0.4741, 0.1086, 0.7789], ["S", "2i", 0.2267, 0.6352, 0.0468], ["F", "2i", 0.1924, 0.7849, 0.6107]], "relaxed_in": "r²SCAN+rVV10", "before_relaxation": {"source": "a measured one from the Crystallography Open Database", "space_group": "P-1", "cell": {"a": 7.882, "b": 9.092, "c": 10.435, "alpha": 73.68, "beta": 79.16, "gamma": 66.62}, "sites": [["C", "2i", 0.0036, 0.3785, 0.2841], ["C", "2i", 0.0128, 0.2359, 0.9549], ["C", "2i", 0.0303, 0.2183, 0.517], ["C", "2i", 0.0455, 0.7265, 0.6061], ["C", "2i", 0.1385, 0.4335, 0.3011], ["C", "2i", 0.1629, 0.2741, 0.5341], ["C", "2i", 0.2124, 0.381, 0.4249], ["C", "2i", 0.2324, 0.5398, 0.2181], ["C", "2i", 0.3506, 0.5453, 0.2948], ["C", "2i", 0.394, 0.8168, 0.2276], ["C", "2i", 0.4173, 0.8845, 0.7627], ["C", "2i", 0.45, 0.0649, 0.1923], ["C", "2i", 0.4836, 0.6316, 0.2665], ["H", "2i", 0.0075, 0.855, 0.4134], ["H", "2i", 0.0378, 0.1695, 0.0437], ["H", "2i", 0.0397, 0.1659, 0.8941], ["H", "2i", 0.0496, 0.5891, 0.7965], ["H", "2i", 0.0892, 0.3012, 0.9273], ["H", "2i", 0.2157, 0.2412, 0.6149], ["H", "2i", 0.2955, 0.9323, 0.8048], ["H", "2i", 0.3265, 0.112, 0.2346], ["H", "2i", 0.415, 0.9219, 0.6671], ["H", "2i", 0.4254, 0.4058, 0.8054], ["H", "2i", 0.4456, 0.1029, 0.0959], ["H", "2i", 0.4511, 0.3988, 0.6544], ["H", "2i", 0.4559, 0.7667, 0.787], ["O", "2i", 0.2384, 0.8943, 0.1957], ["O", "2i", 0.2463, 0.5004, 0.9772], ["O", "2i", 0.3408, 0.4505, 0.422], ["O", "2i", 0.485, 0.1153, 0.7695], ["S", "2i", 0.2267, 0.6317, 0.0457], ["F", "2i", 0.1782, 0.782, 0.617]]}}, "values": {"formation_energy_eV_per_atom": -0.31, "energy_above_hull_meV_per_atom": 243, "cohesive_energy_eV_per_atom": 4.87, "band_gap_eV": 3.53, "gap_is_direct": false, "least_direct_gap_eV": 3.65, "density_g_per_cm3": 1.52, "volume_Å3_per_atom": 9.68, "magnetic_order": "none", "covalent_groups_of_non_metals_per_formula_unit": {"C13H13FO4S": 1}, "dimensions_of_bonding": 0, "is_polar": false, "nearest_neighbours_Å": {"C–H": 1.08, "C–O": 1.21, "C–F": 1.35, "C–C": 1.36, "O–S": 1.51}, "neighbours": {"C1, C3 and C6": "1 H at 1.08 Å and 2 C at 1.38 to 1.40 Å (C–C–C 116 to 119°)", "C2": "3 H at 1.09 Å and 1 S at 1.80 Å", "C4": "1 F at 1.35 Å and 2 C at 1.38 and 1.39 Å", "C5": "3 C (2 at 1.40 and 1 at 1.44 Å)", "C7 and C9": "1 O at 1.36 to 1.37 Å and 2 C at 1.36 to 1.47 Å", "C8": "2 C at 1.36 and 1.44 Å (107° apart) and 1 S at 1.75 Å", "C10": "2 O at 1.21 and 1.33 Å (125° apart) and 1 C at 1.51 Å", "C11": "3 H at 1.09 Å and 1 C at 1.50 Å", "C12": "2 H at 1.09 Å (109° apart), 1 O at 1.46 Å and 1 C at 1.50 Å (O–C–C 107°)", "C13": "2 H at 1.09 and 1.10 Å (107° apart) and 2 C at 1.47 and 1.51 Å (C–C–C 114°)", "H1, H2, H3, H4, H5, H6, H7, H8, H9, H10, H11, H12 and H13": "1 C at 1.08 to 1.10 Å", "O1": "1 C at 1.21 Å", "O2": "1 S at 1.51 Å", "O3 and O4": "2 C at 1.33 to 1.46 Å (107 to 118° apart)", "S": "1 O at 1.51 Å and 2 C at 1.75 and 1.80 Å", "F": "1 C at 1.35 Å"}, "lowest_mixture_of_other_formulas": [{"formula": "C", "share_of_atoms": 0.375}, {"formula": "H2O", "space_group": "R-3", "share_of_atoms": 0.281, "formation_energy_eV_per_atom": -1.067, "structure_is_from": "the Materials Project"}, {"formula": "CH4", "space_group": "I-43m", "share_of_atoms": 0.156, "formation_energy_eV_per_atom": -0.258, "structure_is_from": "the Materials Project"}, {"formula": "(H3O)F", "space_group": "Pnma", "share_of_atoms": 0.156, "formation_energy_eV_per_atom": -1.363, "structure_is_from": "the Materials Project"}, {"formula": "S", "share_of_atoms": 0.031}], "energy_above_that_mixture_meV_per_atom": 243}, "measured": ["Measured at an unlisted temperature: a = 7.882 Å, b = 9.092 Å, c = 10.435 Å, α = 73.68°, β = 79.16° and γ = 66.62° (Choi et al., Acta Crystallographica E, 2009; COD 2222670). The relaxed volume is 5.5% smaller. In the measured cell, the relaxed fractional coordinates put every atom but H within 0.22 Å of its measured place, and every H within 0.42 Å. A measured place of H is often rough, above all where it was found with X-rays, which hardly see H and put it too near the atom that it is bonded to."], "notes_on_the_results": {"notes": ["DFT reaches this structure both by itself and after a learned potential has taken the relaxation's first steps. No distortion of lower symmetry was looked for, except any that an order of spins or orbitals brings, so the crystal may be unstable against one.", "Its volume ends 6% smaller than in the measured structure from which it began. The calculation leaves out thermal and zero-point expansion.", "The strongest bonds, judged by their lengths, form separate C₁₃H₁₃O₄SF groups, and the shortest contact between those is H–O at 2.02 Å. Between atoms other than H it is C–F at 2.95 Å.", "No moments survive from a start with parallel spins.", "The band gap is indirect, from the zone-boundary point k = (0.5, 0.5, 0) to the zone-boundary point k = (0, 0.5, 0.5). The least direct gap lies at the zone-boundary point k = (0.5, 0.5, 0). Here k is in the reciprocal axes of the conventional cell."]}, "run_times": {"relaxation_and_ground_state": ["The learned potential PET-MAD, first guess at the structure, which DFT may not use (64 atoms): 34 s on 4 vCPUs (Intel Xeon).", "r²SCAN+rVV10 single point, 2 runs (64 atoms, 18 k-points, spin-polarised): 23 to 36 s each on 16 vCPUs (Intel Xeon).", "r²SCAN+rVV10 relaxation, 3 runs (64 atoms): from 17 s (75 k-points, 2 steps) to 79 s (18 k-points, 18 steps) on 16 vCPUs, summing to 2.1 min.", "r²SCAN+rVV10 single point with band energies, 3 runs (64 atoms, 18 k-points): from 20 s (bands at 15 k-points) to 39 s (bands at 67 k-points) on 16 vCPUs, summing to 82 s.", "Together these used 74 vCPU-minutes."]}}